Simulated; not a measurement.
{"formula": "C14H19NO5", "space_group": "P1", "property": "electric field gradients and quadrupole couplings", "method": {"name": "r²SCAN+rVV10", "program": "dft", "known_error": "In our tests on 74 crystals, 83 quadrupole couplings of various elements lay typically 10% from the measured ones, and within 25% four times in five, though small ones can be far off."}, "notes": ["The gradients are for atoms at rest. Vzz is the tensor's principal value of largest size. A coupling is the size of eQVzz/h, for the isotope's tabulated quadrupole moment Q (Stone, IAEA, INDC(NDS)-0833, 2021). A site's number counts its element's sites in the structure's order.", "Our tests had no ²H, and no ¹⁴N in a molecule. Where water or a CH₃, NH₃ or NH₄ group turns, a measured coupling is an average, and can be far smaller.", "The remaining notes are on the crystal's structure and ground state.", "In a crystal of molecules, the gap in r²SCAN+rVV10 was typically 35 to 45% narrower than by G₀W₀ in our tests."], "caution": "Some of these results are doubtful; see the notes after them.", "values": {"sites": {"C1": {"Vzz_1e21_V_per_m2": 3.95, "asymmetry": 0.33}, "C2": {"Vzz_1e21_V_per_m2": 0.66, "asymmetry": 0.32}, "C3": {"Vzz_1e21_V_per_m2": 2.94, "asymmetry": 0.42}, "C4": {"Vzz_1e21_V_per_m2": 0.7, "asymmetry": 0.69}, "C5": {"Vzz_1e21_V_per_m2": 3.86, "asymmetry": 0.97}, "C6": {"Vzz_1e21_V_per_m2": 0.5, "asymmetry": 0.12}, "C7": {"Vzz_1e21_V_per_m2": 0.56, "asymmetry": 0.21}, "C8": {"Vzz_1e21_V_per_m2": 0.7, "asymmetry": 0.6}, "C9": {"Vzz_1e21_V_per_m2": 3.65, "asymmetry": 0.78}, "C10": {"Vzz_1e21_V_per_m2": 1.99, "asymmetry": 0.42}, "C11": {"Vzz_1e21_V_per_m2": 2.59, "asymmetry": 0.26}, "C12": {"Vzz_1e21_V_per_m2": 2.98, "asymmetry": 0.38}, "C13": {"Vzz_1e21_V_per_m2": -3.87, "asymmetry": 0.49}, "C14": {"Vzz_1e21_V_per_m2": 3.38, "asymmetry": 0.43}, "H1": {"Vzz_1e21_V_per_m2": 2.79, "asymmetry": 0.03, "isotope": "2H", "quadrupole_coupling_size_MHz": 0.193, "highest_NQR_line_MHz": 0.146}, "H2": {"Vzz_1e21_V_per_m2": 2.81, "asymmetry": 0.03, "isotope": "2H", "quadrupole_coupling_size_MHz": 0.194, "highest_NQR_line_MHz": 0.147}, "H3": {"Vzz_1e21_V_per_m2": 2.81, "asymmetry": 0.03, "isotope": "2H", "quadrupole_coupling_size_MHz": 0.194, "highest_NQR_line_MHz": 0.147}, "H4": {"Vzz_1e21_V_per_m2": 2.74, "asymmetry": 0.02, "isotope": "2H", "quadrupole_coupling_size_MHz": 0.189, "highest_NQR_line_MHz": 0.143}, "H5": {"Vzz_1e21_V_per_m2": 2.72, "asymmetry": 0.04, "isotope": "2H", "quadrupole_coupling_size_MHz": 0.188, "highest_NQR_line_MHz": 0.143}, "H6": {"Vzz_1e21_V_per_m2": 2.82, "asymmetry": 0.03, "isotope": "2H", "quadrupole_coupling_size_MHz": 0.195, "highest_NQR_line_MHz": 0.147}, "H7": {"Vzz_1e21_V_per_m2": 2.77, "asymmetry": 0.03, "isotope": "2H", "quadrupole_coupling_size_MHz": 0.192, "highest_NQR_line_MHz": 0.145}, "H8": {"Vzz_1e21_V_per_m2": 2.49, "asymmetry": 0.01, "isotope": "2H", "quadrupole_coupling_size_MHz": 0.172, "highest_NQR_line_MHz": 0.13}, "H9": {"Vzz_1e21_V_per_m2": 2.77, "asymmetry": 0.02, "isotope": "2H", "quadrupole_coupling_size_MHz": 0.191, "highest_NQR_line_MHz": 0.144}, "H10": {"Vzz_1e21_V_per_m2": 2.78, "asymmetry": 0.03, "isotope": "2H", "quadrupole_coupling_size_MHz": 0.192, "highest_NQR_line_MHz": 0.146}, "H11": {"Vzz_1e21_V_per_m2": 2.4, "asymmetry": 0.12, "isotope": "2H", "quadrupole_coupling_size_MHz": 0.166, "highest_NQR_line_MHz": 0.129}, "H12": {"Vzz_1e21_V_per_m2": 2.77, "asymmetry": 0.03, "isotope": "2H", "quadrupole_coupling_size_MHz": 0.192, "highest_NQR_line_MHz": 0.145}, "H13": {"Vzz_1e21_V_per_m2": 2.99, "asymmetry": 0.04, "isotope": "2H", "quadrupole_coupling_size_MHz": 0.207, "highest_NQR_line_MHz": 0.157}, "H14": {"Vzz_1e21_V_per_m2": 2.93, "asymmetry": 0.05, "isotope": "2H", "quadrupole_coupling_size_MHz": 0.202, "highest_NQR_line_MHz": 0.154}, "H15": {"Vzz_1e21_V_per_m2": 2.64, "asymmetry": 0.03, "isotope": "2H", "quadrupole_coupling_size_MHz": 0.183, "highest_NQR_line_MHz": 0.138}, "H16": {"Vzz_1e21_V_per_m2": 2.66, "asymmetry": 0.07, "isotope": "2H", "quadrupole_coupling_size_MHz": 0.184, "highest_NQR_line_MHz": 0.141}, "H17": {"Vzz_1e21_V_per_m2": 2.77, "asymmetry": 0.02, "isotope": "2H", "quadrupole_coupling_size_MHz": 0.192, "highest_NQR_line_MHz": 0.145}, "H18": {"Vzz_1e21_V_per_m2": 2.79, "asymmetry": 0.09, "isotope": "2H", "quadrupole_coupling_size_MHz": 0.193, "highest_NQR_line_MHz": 0.149}, "H19": {"Vzz_1e21_V_per_m2": 2.8, "asymmetry": 0.02, "isotope": "2H", "quadrupole_coupling_size_MHz": 0.193, "highest_NQR_line_MHz": 0.146}, "O1": {"Vzz_1e21_V_per_m2": 13.5, "asymmetry": 0.05, "isotope": "17O", "quadrupole_coupling_size_MHz": 8.35, "highest_NQR_line_MHz": 2.5}, "O2": {"Vzz_1e21_V_per_m2": -18.8, "asymmetry": 0.93, "isotope": "17O", "quadrupole_coupling_size_MHz": 11.6, "highest_NQR_line_MHz": 3.11}, "O3": {"Vzz_1e21_V_per_m2": -14.4, "asymmetry": 0.5, "isotope": "17O", "quadrupole_coupling_size_MHz": 8.9, "highest_NQR_line_MHz": 2.55}, "O4": {"Vzz_1e21_V_per_m2": 12.3, "asymmetry": 0.23, "isotope": "17O", "quadrupole_coupling_size_MHz": 7.61, "highest_NQR_line_MHz": 2.26}, "O5": {"Vzz_1e21_V_per_m2": -15.1, "asymmetry": 0.02, "isotope": "17O", "quadrupole_coupling_size_MHz": 9.37, "highest_NQR_line_MHz": 2.81}, "N": {"Vzz_1e21_V_per_m2": -8.85, "asymmetry": 0.12, "Vzz_axis": "at 78° to its shortest bond (to C)", "isotope": "14N", "quadrupole_coupling_size_MHz": 4.37, "highest_NQR_line_MHz": 3.41}}}, "structure": {"cell": {"a": 7.032, "b": 7.26, "c": 8.019, "alpha": 103.62, "beta": 116.98, "gamma": 97.4}, "sites": [["C", "1a", 0, 0, 0], ["C", "1a", 0.0095, 0.7463, 0.3825], ["C", "1a", 0.1147, 0.5617, 0.919], ["C", "1a", 0.127, 0.0521, 0.8998], ["C", "1a", 0.2127, 0.8416, 0.2082], ["C", "1a", 0.2327, 0.7936, 0.3912], ["C", "1a", 0.3286, 0.6169, 0.4066], ["C", "1a", 0.3947, 0.9739, 0.5731], ["C", "1a", 0.6775, 0.7446, 0.9495], ["C", "1a", 0.7144, 0.2547, 0.3996], ["C", "1a", 0.744, 0.3779, 0.5802], ["C", "1a", 0.8702, 0.784, 0.911], ["C", "1a", 0.9214, 0.2527, 0.4314], ["C", "1a", 0.968, 0.4434, 0.7105], ["H", "1a", 0.0117, 0.04, 0.747], ["H", "1a", 0.0352, 0.7197, 0.5189], ["H", "1a", 0.2171, 0.4832, 0.2817], ["H", "1a", 0.2317, 0.2032, 0.9774], ["H", "1a", 0.2322, 0.9543, 0.897], ["H", "1a", 0.3321, 0.1037, 0.57], ["H", "1a", 0.3528, 0.5893, 0.5421], ["H", "1a", 0.3728, 0.8565, 0.2136], ["H", "1a", 0.4216, 0.9449, 0.7084], ["H", "1a", 0.4868, 0.6427, 0.4094], ["H", "1a", 0.4685, 0.5351, 0.932], ["H", "1a", 0.5552, 1.0091, 0.5808], ["H", "1a", 0.5602, 0.1769, 0.264], ["H", "1a", 0.6161, 0.4076, 0.6127], ["H", "1a", 0.8038, 0.7264, 0.7511], ["H", "1a", 0.8929, 0.0958, 1.0022], ["H", "1a", 0.8948, 0.6131, 0.2587], ["H", "1a", 0.9836, 0.1808, 0.3405], ["H", "1a", 0.932, 0.867, 0.3696], ["O", "1a", 0.0771, 0.3644, 0.6194], ["O", "1a", 0.145, 0.0174, 0.2028], ["O", "1a", 0.3031, 0.5404, 1.0117], ["O", "1a", 0.5929, 0.5541, 0.9017], ["O", "1a", 0.6088, 0.8742, 1.0105], ["N", "1a", 0.0439, 0.6936, 1.0124]], "relaxed_in": "r²SCAN+rVV10", "starting_structure": "a measured one from the Crystallography Open Database"}, "ground_state": {"method": "r²SCAN+rVV10", "program": "dft", "energy_above_hull_meV_per_atom": 184, "magnetic_order": "none"}, "notes_on_the_results": {"notes": ["By Löwdin's projections, N's p orbital along the axis of Vzz holds 1.58 electrons, and the two across it 1.17 each on average. These counts move charge from anions to cations, so they compare only between sites with like neighbours, and to about 0.03 electron. In our tests such counts followed large changes of a gradient, but not always those of about 10%.", "Where the asymmetry is near 1, Vzz's sign and axis say little.", "The remaining notes are on the crystal's structure and ground state.", "Its volume ends 8% smaller than in the measured structure from which it began. The calculation leaves out thermal and zero-point expansion."]}, "run_times": {"this_property": ["r²SCAN+rVV10 single point with electric field gradients (39 atoms, 150 k-points): 24 s on 16 vCPUs (AMD EPYC).", "r²SCAN+rVV10 single point (39 atoms, 150 k-points): 39 s on 16 vCPUs (AMD EPYC).", "Together these used 17 vCPU-minutes."]}}